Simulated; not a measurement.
{"formula": "Ta4AlP", "space_group": "P4/mcc", "property": "optical response and colour of a metal", "method": {"name": "r²SCAN", "program": "dft", "known_error": "In our tests on 21 metals, its reflectance near 633 nm missed the measured one by 4 percentage points in the median, but by 19 to 28 in copper, TiN and AuAl₂, and in an earlier test by 38 in VN."}, "notes": ["The spectrum is that of independent particles, without local fields or spin–orbit coupling. The free electrons' damping isn't calculated, but taken as 0.1 eV. The transitions between bands are smeared by 0.1 eV, and their lifetimes, which would smooth peaks and dips, are left out.", "A reflectance is a flat surface's at normal incidence, and the colour is that of its mirror reflection in daylight. They and ε are means over polarisations. The film is free-standing and has that mean ε, and the sunlight is AM1.5G. The sphere is far smaller than the wavelength, and a value for a range is a mean over photon energy.", "The lowest plasmon is taken as the first energy at which ε₁ rises through zero with an ε₂ under 2, or under 5 if that zero is sharp. The strongest peak of energy loss can lie far higher. Over 8 eV ε₁ often grazes zero, so the plasmon can be many eV wide, and another zero could have counted. Its energy hasn't been tested against measurement."], "values": {"unscreened_plasma_energy_of_free_electrons_eV": 2.53, "least_unscreened_plasma_energy_over_polarisations_eV": 2.45, "polarisation_of_plasmon_and_onset": "none, as they are those of the mean ε", "lowest_plasmon_eV": 20.91, "interband_onset_eV": null, "reflectance_percent": {"450 nm": 53, "550 nm": 55, "633 nm": 55, "650 nm": 54}, "permittivity_at_633_nm": {"ε1": 6.1, "ε2": 26}, "interband_ε2": {"0.5 eV": 79, "0.75 eV": 47, "1 eV": 33, "1.25 eV": 27, "1.5 eV": 27, "2 eV": 26, "3 eV": 18, "5 eV": 11}, "colour_CIELAB": {"L*": 79, "a*": -1, "b*": 1, "C*": 1}, "sunlight_absorbed_by_an_opaque_piece_percent": 43, "daylight_through_a_10_nm_film_percent": 18, "width_of_hyperbolic_range_eV": 0.0, "absorption_of_a_small_sphere_in_water_um2_per_um3": {"400 to 700 nm": 11, "700 to 1350 nm": 4.5}, "mean_interband_ε2_from_800_to_2500_nm": 39}, "structure": {"cell": {"a": 6.159, "c": 5.139}, "sites": [["Ta", "8m", 0.1734, 0.3505, 0], ["Al", "2a", 0, 0, 0.25], ["P", "2c", 0.5, 0.5, 0.25]], "relaxed_in": "r²SCAN", "starting_structure": "a calculated one from the Alexandria database"}, "ground_state": {"method": "r²SCAN", "program": "dft", "energy_above_hull_meV_per_atom": 71, "magnetic_order": "none"}, "notes_on_the_results": {"notes": ["The free electrons' plasma energy is 2.53 eV (2.5 across c and 2.7 along c). The mean ε₁ first rises through zero at 0.97 eV, but with an ε₂ of 34 that is too damped to count as a plasmon. The lowest zero that is sharp, or has little loss, is the plasmon at 20.91 eV.", "The mean ε₂ of the transitions between bands is already over 1 at 0.3 eV, the lowest energy that is looked at, so no onset is given. A clear window, in which it stays under 1 just above the plasmon, is looked for only where the plasmon lies under 5 eV.", "At 633 nm, depending on the polarisation, it reflects 56% across c and 51% along c, a contrast of 5 points.", "The absorption of a small sphere of it in water has no strong, clear peak between 0.5 and 5 eV, but rises to 43 μm² per μm³ by 5 eV. The sphere's plasmon needs ε₁ near −3.5 and a small ε₂.", "From 3.19 eV to 4.84 eV, ε₁ is negative for one polarisation and positive for another, and that is the widest of several such stretches. But to count as hyperbolic it has to be larger in size than ε₂ in both, and no such range is 0.05 eV wide. Within that stretch it comes nearest at 3.36 eV, where ε is −2.3 + 17i across c and 1.4 + 13i along c.", "The remaining notes are on the crystal's structure and ground state.", "Spin–orbit coupling takes the ground state's density of states at the Fermi level from 0.46 to 0.28 per eV per atom."]}, "run_times": {"this_property": ["r²SCAN single point with independent-particle optics (12 atoms, 300 k-points, 150-point k-mesh for the optics, 161 bands, k·p interpolation between the k-points): 48 s on 4 vCPUs (AMD EPYC)."]}}